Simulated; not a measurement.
{"material": "amorphous As₂₇In₁₅S₅₈", "nominal_atomic_percent": {"As": 27.0, "In": 15.0, "S": 58.0}, "how_its_cells_were_made": "A learned potential (a NEP) cooled 6 melts of about 100 atoms (starting temperature 1200 K) at 0.7 K/ps, under 0.3 GPa, and another, PET-MAD, annealed them. VASP, in r²SCAN+rVV10 without spin, then relaxed each glass's atoms and volume at 0 K. The melts were cooled under a load, which was chosen to bring six trial glasses near their measured densities. So fast a quench leaves more disorder than a real glass has, and the composition may really crystallise or unmix.", "cell": "Number 5 of 6. One cell's values scatter about the glass's.", "atoms_in_the_cell": {"As": 27, "In": 15, "S": 58}, "structure": {"method": "A learned potential's quench, last relaxed in r²SCAN+rVV10 by our DFT code.", "cubic_cell_side_angstrom": 13.596, "positions_angstrom": {"As": [[0.64, 8.25, 13.04], [13.54, 4.28, 1.25], [11.36, 11.54, 2.77], [8.56, 6.39, 5.06], [5.58, 1.19, 10.72], [5.26, 8.09, 5.44], [13.31, 2.96, 7.77], [7.71, 0.45, 7.09], [1.86, 11.21, 0.37], [10.81, 6.29, 8.83], [4.52, 5.69, 8.19], [1.72, 4.48, 4.08], [8.9, 0.35, 10.17], [11.96, 11.13, 5.21], [7.4, 10.37, 6.05], [2.04, 1.07, 13.32], [4.08, 6.7, 10.48], [12.38, 9.93, 12.55], [1.92, 7.67, 9.72], [6.5, 6.49, 12.9], [10.34, 9.74, 9.48], [7.23, 13.19, 13.28], [0.79, 5.22, 7.54], [0.48, 10.79, 10.18], [2.12, 11.35, 3.7], [4.98, 10.9, 0.85], [10.96, 4.06, 12.37]], "In": [[10.4, 1.46, 0.85], [3.67, 4.25, 0.79], [8.53, 13.15, 3.84], [2.97, 7.94, 2.39], [9.75, 7.68, 12.38], [4.39, 2.16, 7.21], [11.73, 5.02, 4.8], [1.58, 10.22, 6.99], [11.76, 12.88, 8.38], [9.39, 5.28, 1.79], [8.5, 2.97, 4.52], [2.2, 0.15, 9.82], [7.31, 7.67, 9.58], [1.31, 0.61, 5.31], [4.84, 0.79, 2.95]], "S": [[7.59, 2.16, 10.23], [13.31, 12.98, 10.35], [1.08, 13.22, 3.02], [0.25, 10.0, 4.74], [9.58, 8.1, 7.97], [5.97, 4.4, 13.53], [12.47, 2.51, 13.32], [8.05, 7.23, 0.82], [10.32, 6.95, 3.7], [11.34, 5.86, 0.08], [7.21, 11.04, 0.43], [6.59, 12.64, 5.58], [10.61, 1.42, 9.31], [5.1, 8.73, 1.39], [6.82, 2.42, 6.52], [7.32, 1.42, 2.71], [9.6, 4.66, 6.21], [3.56, 1.93, 4.8], [13.28, 11.72, 0.02], [2.35, 9.61, 12.47], [4.87, 11.9, 2.97], [11.08, 0.21, 2.9], [13.0, 10.28, 8.26], [1.02, 5.52, 9.71], [12.59, 13.16, 6.02], [1.52, 4.96, 13.39], [4.74, 0.18, 8.78], [6.69, 6.0, 7.85], [9.48, 13.27, 12.75], [9.54, 0.85, 5.81], [0.73, 8.71, 1.65], [10.59, 3.36, 3.0], [13.06, 2.84, 5.54], [12.51, 6.47, 7.1], [4.14, 1.74, 0.68], [9.05, 3.37, 13.43], [5.2, 8.61, 10.45], [1.61, 1.63, 7.7], [2.24, 2.13, 11.38], [3.25, 8.81, 4.7], [6.82, 9.27, 4.19], [7.36, 5.08, 3.61], [8.56, 9.56, 10.9], [1.23, 2.87, 2.52], [9.65, 11.54, 8.27], [8.11, 5.91, 11.31], [2.8, 12.09, 5.77], [2.43, 7.96, 7.57], [2.52, 11.28, 9.28], [0.15, 5.99, 3.54], [3.58, 5.53, 2.97], [9.23, 10.92, 3.24], [6.31, 12.68, 11.28], [11.7, 7.28, 10.57], [10.86, 9.26, 0.41], [5.57, 9.6, 7.13], [4.34, 3.65, 9.13], [2.82, 12.75, 12.48]]}}, "density": {"method": "The volume that VASP's r²SCAN+rVV10 gave after the learned potential's quench.", "known_error": "It was about 4% under the measured density in 32 chalcogenide glasses and films.", "g_per_cm3": 3.7}, "thermal_conductivity": {"method": "Calculated by the harmonic theory of Allen and Feldman, in r²SCAN+rVV10 without spin, by our plane-wave PAW DFT code. That relaxed the cell's atoms again at its volume, to 0.003 eV/Å, and found its force constants by perturbation theory, at 300 eV and Γ. They were interpolated to 4×4×4 wavevectors, with the long-ranged forces of the Born charges. A mode's diffusivity sums its couplings to the others by the heat flux, and we gave that sum's delta function a Gaussian's standard deviation of 0.57 meV, which is four spacings of the lower half of the modes. The modes have Bose–Einstein statistics, and the structure is frozen at every temperature. Anharmonicity, the long free paths of sound waves, any electrons' heat and a film's interfaces are left out.", "known_error": "It usually reads low, and it failed its check on changes. For about 35 chalcogenide glasses and films at room temperature, it gave a median of about 0.75 of the measured value, and 0.6 to 1.15 for eight in ten. Most bulk selenides read about 0.7, as did Ge₂Sb₂Te₅, the best-measured film, while one laboratory's films and two Te-rich glasses mostly read high. It followed the changes among bulk Ge–Ga–Se glasses, but among like tellurides it did worse than assuming none. Other temperatures are unchecked, and many such glasses soften or crystallise below 600 K.", "at_300_k_w_per_m_k": 0.222, "along_x_y_and_z_at_300_k_w_per_m_k": [0.246, 0.206, 0.214], "by_temperature_w_per_m_k": {"100 K": 0.179, "150 K": 0.201, "200 K": 0.212, "250 K": 0.219, "300 K": 0.222, "400 K": 0.226, "500 K": 0.228, "600 K": 0.229}}, "dielectric_response": {"method": "Perturbation theory in r²SCAN+rVV10 by our DFT code, on one shifted k-point, with the ions' part from the harmonic modes at Γ. One soft mode can dominate that part in a cell.", "known_error": "These weren't checked against measurements, and defect levels in a quenched cell's gap can inflate them. In 99 chalcogenide cells the electronic constant was a median 6% above that of a method in VASP, and the static one 9%.", "electronic_dielectric_constant": 6.8, "static_dielectric_constant": 14.1, "mean_born_charges_e": {"As": 1.88, "In": 3.25, "S": -1.71}}, "run_times": ["r²SCAN+rVV10 relaxation, perturbation theory with a field and Allen–Feldman sums in our DFT code (100 atoms): 671 s on 16 vCPUs (AMD EPYC)."]}